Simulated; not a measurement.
{"property": "adsorption energy", "adsorbate": "BuPO3H2", "adsorbate_name": "butylphosphonic acid", "adsorbate_formula": "C4H11O3P", "surface": "bare Cu₂O(111)", "series": ["Adsorption of butyl compounds, BuX, on bare Cu₂O(111), changing the head group X", "Adsorption of BuPO3H2 on bare oxides, changing the oxide"], "definition": "The energy of the slab with one adsorbate, less those of the relaxed clean slab and the free adsorbate, so that a negative one means binding. It has no zero-point, thermal or spin–orbit term.", "method": "Plane-wave PAW DFT, with a dipole correction and Gaussian smearing of 0.01 eV, extrapolated to none. r²SCAN+rVV10 relaxed the slabs at a cutoff of 570 eV with the Γ point. rev-vdW-DF2, RPBE-D3, HSE06-D3 and ωB97M-V are self-consistent single points on those structures, at 510 eV (570 for ωB97M-V). D3 is the dftd3 library's, with zero damping for RPBE and Becke–Johnson damping for HSE06. The free adsorbate is in a box, at Γ, relaxed from a conformer that the learned potential OrbMol chose. The DFT code's cutoffs are the middle of a smooth edge, and its single points have its search for lower electronic states. The slab's runs have no spin, and that with the adsorbate was tested for a magnetic state.", "slab": "The slab was cut from the bulk crystal, with 4 trilayers, of which the lowest 2 are held. Its back is bare and relaxed. Its cell has 32 O and 64 Cu, and one adsorbate on one side, which is 0.81 per nm².", "search": "The learned potential PET-MAD with D3 and another learned potential proposed poses from 240 starts and 48 further moves. DFT took a few steps in 10 trials, and went on to relax 4. The search was for the whole molecule, and didn't look for its reactions, whose products may lie much lower. Starts were put in contact, so a barrier may lie between the gas and a structure here.", "known_errors": "Against 25 measured energies of small molecules on bare MgO, TiO₂ and ZnO, r²SCAN+rVV10 passed our check. It missed them by 0.12 eV on average (20% of their mean), always binding too strongly, and changes between like cases by 0.08 eV (23%). The other methods' errors in the energies were 9% in rev-vdW-DF2, 17% in RPBE-D3, 24% in HSE06-D3 and 19% in ωB97M-V. None of those adsorbates had P, so this case counts as unchecked. In 76 adsorptions of molecules on silicon and, less often, its oxide and nitride, mostly weak ones, the mean differences from our values corrected to CCSD(T) were 8% (0.05 eV) for r²SCAN+rVV10, 10% for rev-vdW-DF2, 12% for ωB97M-V, 15% for RPBE-D3 and 17% for HSE06-D3. In 70 random cases, two searches that were at least as thorough as this one differed by over 0.05 eV in five (by up to 1.2 eV, or about 50%), and in a sixth only one of them found a minimum with the molecule whole. So a lower structure is missed in a few per cent or more. In 25 cases, 1.3 to 2 times the area moved the energy by 0.02 eV on average (1%), and 0.19 at most. In 27 cases on nine crystalline faces, a slab half as thick again moved it by 0.01 eV on average (1%) and 0.08 at most, but on rutile TiO₂(110) the thickness moved it by up to 0.3 eV (12%).", "notes": ["This is the stoichiometric face, whose singly bonded Cu have sunk sideways, 1.6 Å from their sites, and move easily. A face without them may be more stable, and wasn't tried.", "Relaxed again without the adsorbate, the slab ended 0.12 eV below its first form in r²SCAN+rVV10, and the energies count from that lower one. The search was then made again on the lowered slab, and its counts are of that second one."], "adsorption_energy_eV": {"r²SCAN+rVV10": -2.49, "rev-vdW-DF2": -2.19, "RPBE-D3": -2.4, "HSE06-D3": -2.78, "ωB97M-V": -2.77}, "agreement": "The 5 functionals agree on the sign. They span 0.59 eV, or 24% of r²SCAN+rVV10's value.", "log10_of_the_desorption_rate_per_s": {"about": "Only an estimate, which takes the binding energy for the barrier. Its prefactor of 1e16 per second is assumed, and could be off by two or three powers of ten. Each 0.1 eV of error in the energy is about another, and r²SCAN+rVV10 mostly binds too strongly, so the true rate is probably higher, and may lie outside the range. A reaction may come first.", "150 °C": {"r²SCAN+rVV10": -14, "range_over_the_functionals": [-17, -10]}, "300 °C": {"r²SCAN+rVV10": -6, "range_over_the_functionals": [-8, -3]}}, "in_r²SCAN+rVV10": {"geometry": {"about": "A bond here is a distance within 0.4 Å of the sum of two covalent radii, or 0.3 Å with H.", "binding": "1 of its O is bonded to 1 Cu of the surface. It donates 2 hydrogen bonds.", "bonds_to_the_surface": {"adsorbate O (which had bonds to 1 P) to surface Cu (which had bonds to 1 O)": {"ang": [1.82], "bond_index_ICOBI": [0.32]}}, "hydrogen_bonds_ang": [{"adsorbate O–H···O": 1.62}, {"adsorbate O–H···O": 1.64}], "height_of_its_lowest_O_over_the_outermost_O_ang": 0.98, "its_most_changed_bonds_free_and_adsorbed_ang": {"O–H": [[0.964, 1.016], [0.963, 1.008]], "P–O": [[1.468, 1.514], [1.601, 1.556], [1.604, 1.566]]}, "largest_move_in_the_slab_but_for_H_ang": {"Cu": 1.24}, "shortest_distance_to_its_periodic_images_ang": 5.6}, "parts_of_the_energy_eV": {"straining_the_slab": 0.57, "straining_the_adsorbate": 0.46, "between_its_periodic_images_without_the_slab": -0.01, "joining_the_two_in_those_shapes": -3.51}, "rVV10's_term_within_the_whole_eV": -0.5, "bader_charges_e": {"net_on_the_adsorbate's_atoms": 0.01, "at_its_closest_bonds_before_and_after": {"adsorbate O (which had bonds to 1 P)": [-1.54, -1.49], "surface Cu (which had bonds to 1 O)": [0.33, 0.6]}}, "dipole_of_the_free_adsorbate_debye": 1.45, "shift_of_the_vacuum_level_on_adsorption_eV": -0.57, "other_relaxed_structures": [{"binding": "It is split into C4H10O3P (bonded to the surface's Cu) and H (bonded to the surface's O). Within the adsorbate 1 O–H bond opened.", "energy_from_the_same_zero_eV": -2.41}], "structure": {"about": "In Å, from the slab's nearest atom, with z along the outward normal.", "cell_ang": [[11.965, 0.0, 0.0], [-5.982, 10.362, 0.0], [0.0, 0.0, 33.0]], "adsorbate": ["C 6.87 2.65 2.66", "C 5.37 2.69 2.87", "C 4.83 1.38 3.43", "C 3.31 1.32 3.63", "P 2.42 1.56 2.10", "O 3.26 0.98 0.98", "O 1.04 0.86 2.27", "O 2.13 3.10 1.93", "H 7.40 2.46 3.59", "H 7.14 1.85 1.96", "H 7.25 3.59 2.25", "H 4.89 2.91 1.90", "H 5.10 3.52 3.53", "H 5.13 0.56 2.76", "H 5.31 1.18 4.39", "H 3.02 0.35 4.03", "H 2.97 2.08 4.34", "H 0.59 0.51 1.42", "H 2.68 3.62 1.27"], "nearest_atoms_of_the_slab": ["O 0.00 0.00 0.00", "O 3.27 4.45 -0.02", "Cu 3.21 1.28 -0.82", "Cu 1.70 4.05 -0.91", "Cu -0.09 1.65 -0.79", "Cu 4.78 3.64 -0.62", "Cu 1.42 -0.86 -0.78", "Cu 6.38 0.90 -0.70", "Cu 7.60 3.94 -0.63", "O 8.85 5.03 0.07", "Cu 4.67 -1.30 -0.68", "Cu -1.31 -1.13 -0.59", "Cu 3.47 6.16 -0.64", "O 6.30 2.71 -1.09", "O 6.28 -0.78 -0.04", "O 2.95 -1.87 -1.07", "O -0.06 3.47 -1.10", "O 3.25 1.53 -2.62", "Cu 8.91 0.52 -1.07"]}}, "orbital_levels_from_the_vacuum_eV": {"about": "A thin slab's edges differ from a thick crystal's, and may be those of either face. An empty level within 1.2 eV of the vacuum is left out.", "r²SCAN+rVV10": {"free_adsorbate": {"highest_filled": -7.17}, "clean_slab_on_the_mesh": {"highest_filled": -5.03, "lowest_empty": -4.17}, "with_the_adsorbate_on_the_mesh": {"highest_filled": -4.46, "lowest_empty": -3.57, "shares_of_those_on_the_adsorbate": [0.0, 0.01]}}, "HSE06": {"free_adsorbate": {"highest_filled": -8.02}, "clean_slab_on_the_mesh": {"highest_filled": -5.62, "lowest_empty": -3.61}, "with_the_adsorbate_on_the_mesh": {"highest_filled": -5.13, "lowest_empty": -3.08, "shares_of_those_on_the_adsorbate": [0.0, 0.02]}}}, "runs_below": "They are those on the slab with its adsorbate, and any that ran out of memory. The references' had like inputs, and are left out with their warnings. The first steps were stopped after six on purpose, which the DFT code can call a failure.", "run_times": ["relaxations with a learned potential, and not DFT, 2 runs (115 atoms): 31 to 43 s each on one shared H100.", "search for poses with the learned potential PET-MAD-S 1.6.0 and D3, 2 runs (115 atoms): 1,422 to 1,914 s each on 16 vCPUs (AMD EPYC, Intel Xeon).", "r²SCAN+rVV10 first steps from several poses in the DFT code, 6 runs (115 atoms): 238 to 1,829 s each on 8 vCPUs (AMD EPYC, Intel Xeon).", "r²SCAN+rVV10 relaxation, 8 runs (115 atoms): 54 to 1,320 s each on 8 vCPUs (AMD EPYC, Intel Xeon).", "run in the DFT code that needed more memory, 7 runs: 185 to 545 s each on 8 vCPUs (AMD EPYC, Intel Xeon).", "r²SCAN+rVV10 single point, 5 runs (115 atoms): 156 to 467 s each on 16 vCPUs (AMD EPYC, Intel Xeon).", "rev-vdW-DF2 and RPBE single points (115 atoms): 120 s on 8 vCPUs (Intel Xeon).", "HSE06 single point (115 atoms): 1,267 s on 8 vCPUs (AMD EPYC).", "ωB97M-V single point (115 atoms): 1,885 s on 16 vCPUs (Intel Xeon)."]}